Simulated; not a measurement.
{"formula": "Sb2Se3", "space_group": "Pnma", "property": "the optical frequencies, with the atoms that move in each", "method": {"name": "lattice dynamics at Γ, starting from the crystal as relaxed in RPBE", "program": "our DFT code", "run_in": "RPBE", "as_run": ["Our DFT code calculated the vibrations at Γ by perturbation theory in RPBE, for the relaxed crystal."], "in_general": "The harmonic frequencies at the zone centre of the primitive cell are calculated in the ground state's own method and magnetic order, for a metal or an insulator. They leave out the longitudinal shift, anharmonicity and the rest of the zone, so they can't show that a crystal is stable. Against 15 or more crystals' measurements, r²SCAN's and HSE06's highest frequency was typically 2 or 3% off, more if soft. Our DFT code gives the force constants, or VASP the forces on displaced atoms, from which our own scripts take them. The scripts impose the crystal's symmetry and the acoustic sum rule, and find the modes."}, "notes": ["Our DFT code calculated the vibrations at Γ by perturbation theory in RPBE, for the relaxed crystal."], "caution": "Some of these results are doubtful; see the notes after them.", "values": {"lowest_optical_vibration_at_Γ_in_cm⁻¹": -3, "highest_vibration_at_Γ_without_the_longitudinal_shift_in_cm⁻¹": 228}, "structure": {"cell": {"a": 17.142, "b": 4.072, "c": 11.322}, "sites": [["Sb", "4c", 0.0382, 0.25, 0.1567], ["Sb", "4c", 0.3977, 0.25, 0.96], ["Se", "4c", 0.0337, 0.25, 0.6401], ["Se", "4c", 0.1618, 0.25, 0.3124], ["Se", "4c", 0.3959, 0.25, 0.5322]], "relaxed_in": "RPBE", "starting_structure": "a measured one from the Crystallography Open Database"}, "notes_on_the_results": {"notes": ["Optical vibrations at Γ in cm⁻¹, each with the element that has the largest share of its kinetic energy: 3i (51% Sb), 5 (51% Sb), 8 (51% Sb), 32 (71% Sb), 32 (72% Sb), 37 (53% Se), 37 (54% Se), 43 (80% Sb), 43 (80% Sb), 46 (77% Sb), 46 (77% Sb), 51 (61% Sb), 52 (59% Sb), 52 (59% Sb), 53 (76% Sb), 53 (76% Sb), 53 (59% Sb), 69 (56% Se), 69 (55% Se), 75 (62% Se), 75 (62% Se), 80 (64% Se), 80 (65% Se), 87 (86% Se), 87 (86% Se), 90 (57% Sb), 91 (55% Sb), 94 (91% Se), 94 (92% Se), 94 (97% Se), 95 (97% Se), 109 (95% Se), 109 (95% Se), 118 (86% Se), 118 (86% Se), 121 (89% Se), 121 (90% Se), 132 (89% Se), 132 (89% Se), 135 (73% Se), 135 (73% Se), 137 (70% Se), 137 (70% Se), 159 (80% Se), 160 (79% Se), 174 (59% Se), 176 (58% Se), 178 (52% Sb), 179 (52% Sb), 195 (58% Se), 196 (57% Se), 201 (61% Se), 202 (61% Se), 212 (59% Se), 212 (59% Se), 227 (57% Se), 228 (57% Se). In a polar crystal these are the transverse frequencies.", "The lowest frequency is too near zero to tell whether the crystal would distort, since for such a vibration a real one under 20 cm⁻¹ can't be told from an imaginary one.", "By site, the lowest vibration's kinetic energy is 25% Sb2, 25% Sb1, 16% Se3, 16% Se1 and 16% Se2.", "With an imaginary vibration, no element's frequency in step with its copies is given, nor the root mean square of all."], "on_the_method": {"caveats": ["The lowest frequency is too near zero to tell whether the crystal would distort, since for such a vibration a real one under 20 cm⁻¹ can't be told from an imaginary one.", "Its layers, chains or molecules are all but unbound in this functional, so its volume probably depends on where the relaxation stopped."]}}, "run_times": {"this_calculation": ["Our DFT code, RPBE DFPT Γ-point phonons with their ground state, 2 runs (20 atoms): 29 min (32 k-points) and 46 min (108 k-points) on 16 vCPUs (AMD EPYC)."]}}